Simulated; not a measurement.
{"formula": "Co2FeS4", "space_group": "Fd-3m", "property": "phonon spectrum", "method": {"name": "harmonic phonons by finite displacements in r²SCAN", "program": "The DFT code for the forces and phonopy 4.13 for the dynamical matrices, with our own scripts for the force constants, their interpolation and the sums", "known_error": "In our tests of r²SCAN on magnetic insulators, mostly with a U, the highest optical frequency at Γ, without any longitudinal shift, was typically 1% from the measured one and at worst 35% (17 crystals), and the entropy, which lacks the spins' part, up to 22% too low (4). Those tests had phonopy's usual interpolation, and not this one, which hasn't been tested against measurement. It's least sure for the softest sound waves, which it can make too stiff or too soft, and so for the displacements, above all in layers, chains or molecules."}, "notes": ["The force constants are from frozen waves at 4 distinct wavevectors, on a superlattice that is at least 13 Å across.", "Its magnetic state has less symmetry than its space group, as has any distortion that comes with it, which can split modes, and where it makes two kinds of one named point, the softer is listed.", "The sums over the modes are given whether or not the crystal survives to each temperature, and leave out anharmonicity, thermal expansion and the spins' part.", "An instability between the calculated wavevectors could be missed, as could a weak one to a uniform strain.", "The Debye temperature is that of a Debye spectrum with the same mean frequency, and can lie far from the usual one, which rests on the sound waves.", "The remaining notes are on the crystal's structure and ground state.", "r²SCAN's large moments can open a gap in a chalcogenide or pnictide of Fe, Co or Ni that is really a metal, as FeSe is, though a real gap may also be over twice as wide.", "r²SCAN can choose the wrong magnetic order, or give one to a crystal that really has none."], "caution": "Some of these results are doubtful; see the notes after them.", "values": {"has_imaginary_modes": false, "highest_frequency_cm-1": 399, "optical_frequencies_at_gamma_cm-1": [147, 147, 148, 151, 151, 161, 161, 164, 166, 247, 253, 255, 255, 260, 261, 266, 266, 274, 280, 307, 310, 322, 322, 324, 325, 325, 329, 330, 339, 339, 347, 363, 363, 364, 365, 367, 375, 375, 387], "frequencies_at_zone_boundary_cm-1": {"L": [80, 82, 114, 117, 149, 151, 157, 157, 172, 182, 198, 200, 202, 207, 209, 255, 255, 261, 269, 276, 281, 294, 297, 297, 297, 310, 318, 319, 319, 327, 329, 329, 349, 354, 354, 364, 364, 367, 368, 371, 382, 399], "X": [100, 100, 104, 104, 158, 158, 164, 164, 183, 183, 191, 191, 210, 210, 220, 220, 259, 259, 282, 282, 286, 286, 297, 297, 299, 299, 315, 315, 329, 329, 340, 340, 341, 341, 353, 353, 356, 356, 377, 377, 387, 387]}, "dispersion_cm-1": {"(ζ, 0, 0)": {"ζ = 0": [0, 0, 0, 147, 147, 148, 151, 151, 161, 161, 164, 166, 247, 253, 255, 255, 260, 261, 266, 266, 274, 280, 307, 310, 322, 322, 324, 325, 325, 329, 330, 339, 339, 347, 363, 363, 364, 365, 367, 375, 375, 387], "ζ = 1/2*": [60, 60, 100, 127, 127, 149, 158, 158, 171, 173, 173, 181, 233, 237, 243, 243, 252, 269, 269, 270, 281, 283, 284, 316, 316, 320, 320, 320, 323, 323, 323, 341, 341, 349, 351, 359, 361, 361, 376, 376, 381, 389], "ζ = 1": [100, 100, 104, 104, 158, 158, 164, 164, 183, 183, 191, 191, 210, 210, 220, 220, 259, 259, 282, 282, 286, 286, 297, 297, 299, 299, 315, 315, 329, 329, 340, 340, 341, 341, 353, 353, 356, 356, 377, 377, 387, 387]}, "(ζ, ζ, 0)": {"ζ = 0": [0, 0, 0, 147, 147, 148, 151, 151, 161, 161, 164, 166, 247, 253, 255, 255, 260, 261, 266, 266, 274, 280, 307, 310, 322, 322, 324, 325, 325, 329, 330, 339, 339, 347, 363, 363, 364, 365, 367, 375, 375, 387], "ζ = 1/2*": [79, 88, 118, 120, 148, 154, 155, 163, 165, 172, 176, 201, 208, 230, 233, 239, 244, 259, 271, 275, 282, 282, 293, 301, 311, 311, 317, 319, 323, 324, 331, 338, 348, 349, 352, 355, 363, 367, 367, 371, 387, 395], "ζ = 1": [104, 104, 113, 113, 156, 156, 169, 169, 192, 192, 196, 196, 203, 203, 216, 216, 250, 250, 278, 278, 288, 288, 290, 290, 300, 300, 321, 321, 327, 327, 347, 347, 347, 347, 351, 351, 356, 356, 368, 368, 394, 394]}, "(ζ, ζ, ζ)": {"ζ = 0": [0, 0, 0, 147, 147, 148, 151, 151, 161, 161, 164, 166, 247, 253, 255, 255, 260, 261, 266, 266, 274, 280, 307, 310, 322, 322, 324, 325, 325, 329, 330, 339, 339, 347, 363, 363, 364, 365, 367, 375, 375, 387], "ζ = 1/4*": [50, 50, 94, 132, 135, 154, 155, 158, 159, 168, 175, 178, 233, 233, 244, 256, 256, 263, 265, 267, 280, 283, 292, 313, 314, 319, 319, 322, 324, 328, 329, 337, 346, 346, 351, 363, 363, 367, 372, 372, 379, 393], "ζ = 1/2": [80, 82, 114, 117, 149, 151, 157, 157, 172, 182, 198, 200, 202, 207, 209, 255, 255, 261, 269, 276, 281, 294, 297, 297, 297, 310, 318, 319, 319, 327, 329, 329, 349, 354, 354, 364, 364, 367, 368, 371, 382, 399]}}, "density_of_states": {"bin_width_cm-1": 20, "percent_of_modes": [0, 0, 1, 1, 2, 4, 2, 7, 7, 4, 4, 4, 5, 7, 8, 9, 10, 10, 10, 5]}, "mean_frequency_cm-1": 264, "mean_frequency_by_element_cm-1": {"Co": 246, "Fe": 191, "S": 291}, "debye_temperature_of_the_mean_frequency_K": 506, "widest_gap_cm-1": 0, "zero_point_energy_meV_per_atom": 49.1, "vibrational_free_energy_meV_per_atom": {"50 K": 49, "100 K": 48, "200 K": 38, "298 K": 19, "600 K": -80, "1000 K": -268}, "vibrational_entropy_J_per_K_mol_atoms": {"50 K": 0.9, "100 K": 4.7, "200 K": 14.5, "298 K": 22.5, "600 K": 38.7, "1000 K": 51.1}, "isochoric_heat_capacity_J_per_K_mol_atoms": {"50 K": 2.5, "100 K": 9.4, "200 K": 18.4, "298 K": 21.6, "600 K": 24.0, "1000 K": 24.6}, "isochoric_specific_heat_at_298_K_J_per_g_K": 0.501, "mean_on_site_force_constant_N_per_m": {"Co": 234, "Fe": 143, "S": 172}, "rms_displacement_along_one_axis_at_298_K_Å": {"Co": 0.065, "Fe": 0.079, "S": 0.073}, "rms_displacement_along_one_axis_at_0_K_Å": {"Co": 0.037, "Fe": 0.043, "S": 0.046}}, "structure": {"origin_choice": 2, "cell": {"a": 9.522}, "sites": [["Co", "16c", 0, 0, 0], ["Fe", "8b", 0.375, 0.375, 0.375], ["S", "32e", 0.2371, 0.2371, 0.2371]], "relaxed_in": "r²SCAN", "starting_structure": "a calculated one from the Open Quantum Materials Database"}, "ground_state": {"method": "r²SCAN", "program": "dft", "energy_above_hull_meV_per_atom": 21, "magnetic_order": "antiferromagnetic", "kind_of_order_is_decided_in_this_method": false}, "notes_on_the_results": {"notes": ["For the interpolation, each force constant is shared among its pair's periodic images, with weights that fall as the seventh power of their distance, and the shares are then adjusted to meet Born and Huang's conditions of rotational invariance and zero stress. That leaves the modes at the superlattice's own wavevectors as they were calculated.", "With so small a gap the electrons are smeared by 0.15 eV, as a metal's are, which can put some of them across it.", "The band gap in r²SCAN is too small for Born charges, so the LO–TO splitting is left out near Γ, and the top of each band of modes may be too low. So may the highest frequency, and any gap between the bands may be too wide or not be real.", "The zone's boundary is listed only where a wave doubles the cell. The softest mode there has 42% of its kinetic energy on S, 39% on Co and 19% on Fe, and moves the atoms mostly across the wavevector.", "The spectrum has no gap wider than 6 cm⁻¹.", "The forces are those of its calculated antiferromagnetic order at 0 K.", "The dispersion's lines are in the reciprocal axes of the conventional cell, and run from Γ up to the wave that doubles the primitive cell. A point with * is interpolated, which is least sure for the lowest branches, and can make a real mode imaginary, or an imaginary one real. The moments make some equivalent directions unlike. Each line is only one of those, and its indices don't say which. Without the LO–TO splitting, its longitudinal modes may be too low at ζ = 0, and any interpolated point is less sure.", "The remaining notes are on the crystal's structure and ground state.", "The magnetic order is undecided, since the states that were compared may fill their orbitals differently.", "A distortion to a lower symmetry strains the crystal by up to 0.5% and shifts atoms by up to 0.01 Å, which is averaged out in the structure that is given."]}, "run_times": {"this_property": ["r²SCAN single point (14 atoms, 6×6×6 k-mesh, spin-polarised): 69 s on 4 vCPUs (AMD EPYC).", "r²SCAN single point, 34 runs (spin-polarised): from 41 s (14 atoms, 6×6×6 k-mesh) to 3.5 min (28 atoms, 108 k-points) on 16 vCPUs (AMD EPYC), summing to 65 min.", "phonopy, phonon spectrum and thermal properties from given force constants (14 atoms): 3 s on 4 vCPUs (AMD EPYC).", "phonopy, phonon spectrum and thermal properties from given force constants (14 atoms): 4 s on 1 vCPU (Intel Xeon).", "phonopy, phonon density of states from given force constants (14 atoms): 2 s on 1 vCPU (Intel Xeon).", "phonopy, phonon dispersion from given force constants (14 atoms): 1 s on 1 vCPU (Intel Xeon).", "Together these used 17 vCPU-hours."]}}